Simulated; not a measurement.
{"formula": "Y3ScP4", "space_group": "Cmmm", "property": "plasma frequency and Fermi velocity", "method": {"name": "r²SCAN", "program": "The DFT code and BoltzTraP2 26.3.1", "known_error": "In our tests on 28 metals, its plasma frequencies missed the measured ones by 13% in the median and were mostly too high, most of all in the magnets Fe and FeSn, at 1.7 and 2.6 times the measured."}, "caution": "Some of these results are doubtful; see the notes after them.", "values": {"plasma_frequency_eV": null, "rms_fermi_velocity_1e5_m_per_s": null, "resistivity_times_mean_free_path_1e-16_ohm_m2": null}, "structure": {"cell": {"a": 7.912, "b": 11.195, "c": 3.96}, "sites": [["Y", "2a", 0, 0, 0], ["Y", "4f", 0.25, 0.25, 0.5], ["Sc", "2b", 0.5, 0, 0], ["P", "4h", 0.2598, 0, 0.5], ["P", "4i", 0, 0.2549, 0]], "relaxed_in": "r²SCAN", "starting_structure": "a calculated one from the Alexandria database"}, "ground_state": {"method": "r²SCAN", "program": "dft", "energy_above_hull_meV_per_atom": 24, "magnetic_order": "none"}, "notes_on_the_results": {"notes": ["The sums over the Fermi surface are at 300 K, without spin–orbit coupling. The plasma frequency is Drude's, unscreened. All electrons are taken to have one mean free path λ, which isn't calculated. Correlations that make electrons heavier are left out. The figures below failed a check, so they are only a guide, and aren't given as values.", "The plasma frequency is 1.94 eV along b, 1.69 along a and 1.69 along c, with a root mean square of 1.78. The root-mean-square velocity is 5.73 × 10⁵ m/s. On their own k-mesh, these sums have 0.081 states per eV and atom at the Fermi level.", "The resistivity times λ is 80.1 × 10⁻¹⁶ Ω m² along b, 100 along c and 101 along a, with a harmonic mean of 92.6.", "These figures fail our check of the slopes at some points, where the interpolated ones are about 6% too shallow."]}, "run_times": {"this_property": ["r²SCAN single point with band energies (8 atoms, 250 k-points, bands at 80 k-points): 14 s on 4 vCPUs (AMD EPYC).", "r²SCAN single point with band energies, 15 runs (8 atoms, 250 k-points): from 7 s (bands at 198 k-points) to 28 s (bands at 1,957 k-points) on 16 vCPUs (AMD EPYC), summing to 4.0 min.", "BoltzTraP2, band interpolation and Boltzmann transport, 4 runs (8 atoms, 5 bands): from 5 s (80 irreducible k-points) to 16 s (1,343 irreducible k-points) on 4 vCPUs (AMD EPYC), summing to 32 s.", "BoltzTraP2, band interpolation and Boltzmann transport, 2 runs (8 atoms, 5 bands): 49 s (3,913 irreducible k-points) and 5.8 min (10,728 irreducible k-points) on 32 vCPUs.", "Together these used 4.6 vCPU-hours."]}}